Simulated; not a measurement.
{"formula": "Zr2SeS3", "space_group": "Pmn2_1", "property": "Seebeck coefficient against doping and temperature", "of": {"carriers": "holes"}, "method": {"name": "Boltzmann equation at a constant relaxation time, on HSE06's bands with spin–orbit coupling, as our own script fitted them to its levels and r²SCAN's", "program": "The DFT code and BoltzTraP2 26.3.1", "known_error": "In our only tests with gaps over 1 eV in r²SCAN, on three oxides and TiCoSb, whose gaps reach 2.2 eV, it fell short of all 14 measured coefficients, typically by a third. Our checks add no k-points between the lines that a note describes, so a value can occasionally be off by several times what they show, above all where many bands cross near an edge, as in a supercell."}, "notes": ["Each mass is that of one parabolic band with as many holes and the same conductivity or Seebeck coefficient.", "The values without an axis are for grains of all orientations side by side.", "While one sign of carrier conducts, the coefficient depends on how the relaxation time changes with energy, and not on its length. The second set of values has scattering in proportion to the density of states, which in doped crystals missed measurements by more, nearly always falling short, and sometimes had the wrong sign.", "Doping only moves the Fermi level in the static crystal's bands, which is crude at 10²¹ per cm³. Phonon drag and polarons are left out, and whether the crystal can be so doped or so heated isn't calculated."], "caution": "The crystal's structure or ground state is in some doubt; see the notes after the results.", "structure": {"cell": {"a": 3.703, "b": 6.414, "c": 12.077}, "sites": [["Zr", "2a", 0, 0.0809, 0], ["Zr", "2a", 0, 0.4149, 0.4979], ["Se", "2a", 0, 0.7504, 0.3647], ["S", "2a", 0, 0.0827, 0.6166], ["S", "2a", 0, 0.4153, 0.1155], ["S", "2a", 0, 0.7496, 0.8797]], "relaxed_in": "r²SCAN+rVV10", "starting_structure": "a calculated one from the Open Quantum Materials Database"}, "values": {"net_doping_per_cm3": [1e+18, 1e+19, 1e+20, 1e+21], "seebeck_coefficient_microvolt_per_K": {"300 K": [474, 287, 149, 45], "600 K": [618, 421, 238, 89], "900 K": [682, 486, 293, 123]}, "seebeck_coefficient_with_scattering_by_density_of_states_microvolt_per_K": {"300 K": [366, 178, 60, 26], "600 K": [504, 309, 145, 52], "900 K": [587, 390, 208, 75]}, "seebeck_coefficient_by_axis_microvolt_per_K": {"a": {"300 K": [450, 262, 130, 48], "600 K": [602, 406, 230, 93], "900 K": [678, 482, 292, 130]}, "b": {"300 K": [466, 280, 150, 55], "600 K": [626, 430, 250, 105], "900 K": [698, 503, 311, 140]}, "c": {"300 K": [534, 344, 172, 34], "600 K": [633, 435, 240, null], "900 K": [675, 477, 280, 97]}}, "conductivity_over_relaxation_time_1e18_per_ohm_m_s": {"300 K": [0.046, 0.44, 3.8, 33], "600 K": [0.038, 0.37, 3.6, 32], "900 K": [0.034, 0.34, 3.4, 30]}, "conductivity_over_relaxation_time_by_axis_1e18_per_ohm_m_s": {"a": {"300 K": [0.071, 0.67, 4.8, 39], "600 K": [0.049, 0.48, 4.4, 38], "900 K": [0.042, 0.42, 4.1, 37]}, "b": {"300 K": [0.034, 0.33, 2.7, 27], "600 K": [0.028, 0.28, 2.7, 27], "900 K": [0.027, 0.27, 2.7, 27]}, "c": {"300 K": [0.032, 0.33, 3.9, 32], "600 K": [0.036, 0.36, 3.7, 30], "900 K": [0.034, 0.34, 3.3, 27]}}, "undoped_seebeck_coefficient_microvolt_per_K": {"900 K": 6}, "undoped_seebeck_coefficient_with_scattering_by_density_of_states_microvolt_per_K": {"900 K": 480}, "undoped_seebeck_coefficient_by_axis_microvolt_per_K": {"a": {"900 K": -89}, "b": {"900 K": -316}, "c": {"900 K": 957}}, "undoped_conductivity_over_relaxation_time_1e18_per_ohm_m_s": {"900 K": 0.0017}, "undoped_conductivity_over_relaxation_time_by_axis_1e18_per_ohm_m_s": {"a": {"900 K": 0.0023}, "b": {"900 K": 0.002}, "c": {"900 K": 0.00091}}, "undoped_carriers_of_each_sign_per_cm3": {"900 K": 2.6e+16}, "fermi_level_below_the_valence_band_top_eV": {"300 K": [-0.07, 0.0, 0.08, 0.26], "600 K": [-0.22, -0.1, 0.04, 0.25], "900 K": [-0.39, -0.21, -0.03, 0.23]}, "conductivity_mass_in_electron_masses": {"300 K": [0.62, 0.64, 0.74, 0.86], "600 K": [0.75, 0.75, 0.78, 0.89], "900 K": [0.82, 0.82, 0.84, 0.92]}, "seebeck_mass_in_electron_masses": {"300 K": [0.86, 0.92, 1.3, 1.5], "600 K": [1.3, 1.3, 1.4, 1.6], "900 K": [1.5, 1.5, 1.5, 1.6]}, "highest_power_factor_over_relaxation_time_1e10_W_per_m_K2_s": {"300 K": 10, "600 K": 28, "900 K": 47}, "doping_at_that_power_factor_per_cm3": {"300 K": 3e+20, "600 K": 4e+20, "900 K": 7e+20}, "seebeck_coefficient_at_that_power_factor_microvolt_per_K": {"300 K": 99, "600 K": 136, "900 K": 146}, "with_a_coefficient_of_at_least_100_microvolt_per_K": {"highest_power_factor_over_relaxation_time_1e10_W_per_m_K2_s": {"300 K": 10}, "doping_at_that_power_factor_per_cm3": {"300 K": 3e+20}, "seebeck_coefficient_at_that_power_factor_microvolt_per_K": {"300 K": 100}}, "gap_of_these_bands_eV": 1.45}, "ground_state": {"method": "r²SCAN+rVV10", "program": "dft", "energy_above_hull_meV_per_atom": 6, "magnetic_order": "none"}, "notes_on_the_results": {"notes": ["The bands are r²SCAN's, corrected by a fit to HSE06's own levels at 38 k-points. Near the edges the fit misses a point that is left out of it by about 3 meV, on average.", "The bands have a gap of 1.45 eV, against a gap of 1.04 eV in r²SCAN with spin–orbit coupling.", "The sums count the calculated bands' states within 1.2 eV of the band edges, with BoltzTraP2's limit on the Fermi function's argument (fd._FD_XMAX) set to 60. For the second set, our script finds the mean squared velocity at each energy in bins of 0.005 meV, on up to eight randomly shifted k-meshes.", "BoltzTraP2 interpolated the bands from 543 k-points that symmetry leaves distinct, and misses further points near the edges by about 1 meV. The crystal's lattice planes lie up to 12.1 Å apart, so each k-point near a band edge was put on a line of 12 across the zone, at right angles to those planes. As a check, the sums were repeated with lines of half as many, and with a Fourier series that is smoother from one line to the next, each time with other random shifts. That changes the given tables of Seebeck coefficients and conductivities by 4% or less, with a coefficient's size taken as at least 86 μV/K and at most 500. Any that it changes by over 5%, or doesn't give, is null, as is an axis's coefficient wherever its conductivity is. So is any mass or power factor that rests on one, or itself changes by over 10%, or whose best doping isn't settled.", "The undoped values hang on the gap, and the coefficient above all on the assumption that electrons and holes have the same relaxation time. At 900 K they hold only for a perfect crystal, since a real one's defects can outnumber so few carriers. At 300 and 600 K so few carriers cross the gap that they aren't given.", "The highest power factor is sought among the dopings of 10¹⁷ to 10²¹ per cm³ that give the coefficient the carriers' own sign, and leave the Fermi level within 0.5 eV of the gap. At 300 K its coefficient is under 100 μV/K in size, so the carriers' own conduction of heat would leave a poor thermoelectric.", "The remaining notes are on the crystal's structure and ground state.", "At its size, the gap in r²SCAN+rVV10 is typically 20 to 40% too narrow, by our tests, and can be under half the real one."]}, "run_times": {"this_property": ["r²SCAN single point, 2 runs (12 atoms): 10 s (30 k-points) and 23 s (150 k-points) on 4 vCPUs (AMD EPYC).", "r²SCAN single point with band energies (12 atoms, 30 k-points, bands at 66 k-points): 11 s on 16 vCPUs (AMD EPYC).", "r²SCAN single point with band energies (12 atoms, 30 k-points, bands at 14 k-points): 15 s on 4 vCPUs (AMD EPYC).", "r²SCAN+SOC single point with band energies, 7 runs (12 atoms, 30 k-points): from 13 s (bands at 8 k-points) to 74 s (bands at 72 k-points) on 16 vCPUs, summing to 4.4 min.", "Gaussian-process model of a hybrid's correction to the bands, 3 runs: 2 s each on 4 vCPUs (AMD EPYC), summing to 6 s.", "HSE06+SOC single point with band energies, 2 runs (12 atoms, 18 k-points, light settings): 65 s (bands at 12 k-points) and 1.8 min (bands at 18 k-points) on 16 vCPUs (AMD EPYC).", "r²SCAN+SOC single point with band energies, 2 runs (12 atoms, 30 k-points, bands at 111 k-points): 2.8 to 3.1 min each on 16 vCPUs (Intel Xeon).", "BoltzTraP2, band interpolation and Boltzmann transport, 3 runs (12 atoms, 24 bands): from 17 s (543 irreducible k-points) to 21 s (438 irreducible k-points) on 4 vCPUs (AMD EPYC), summing to 57 s.", "Together these used 3.7 vCPU-hours."]}}